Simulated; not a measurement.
{"formula": "SnRuIrO6", "space_group": "P4_2nm", "property": "orbital make-up of the electronic states", "method": {"name": "r²SCAN, with Löwdin's projections of the states", "program": "our DFT code", "known_error": "In our tests on 61 crystals, our DFT code and VASP agreed within 0.05 eV on a centre and 1 point on a share nine times in ten, but another choice of orbitals often changes a share by 10 to 60% of itself, and typically moves a centre by 0.1 eV, or by 0.3 for an early metal's d and 0.7 for a metal's p."}, "notes": ["Our DFT code projects the states on free atoms' orbitals, made orthogonal by Löwdin's method, and our own script averages over energy, so counts and shares are approximate.", "A shell's centre is the mean energy of the middle 80% of its filled states, over all its element's atoms, and its marks are the means around their 10% and 90% points. Its count includes its share of the bonds, so a formally empty shell has one too.", "What a shell has below the lowest energy that is counted, as in the 2s bands of N, O and F, is left out, so its count can be short.", "Energies are from the valence-band top, and states are counted down to −12 eV, or −17 for Sn 5s. A shell may have gaps between its marks, so its centre is a mean and needn't be a level. Weight in a distant band can pull a mark far out, and the centre too.", "The shares of the highest filled and the lowest empty state are means over any states that are degenerate with them. Those within 0.3 eV can differ, since a flatter band nearby can outweigh that state.", "The rest of the states lies in shells that aren't named, such as most elements' outer s, or in no orbital, as between the atoms. Most metals' empty p shells aren't projected on, so their neighbours' counts and shares take in part of that weight.", "These states are calculated without spin–orbit coupling, which would split Ir 5d and Sn 5p.", "The remaining notes are on the crystal's structure and ground state.", "The magnetic orders were compared without spin–orbit coupling, which is strong on Ru and Ir, and can change which is lowest.", "r²SCAN can choose the wrong magnetic order, or give one to a crystal that really has none."], "caution": "The crystal's structure or ground state is in some doubt; see the notes after the results.", "values": {"filled_shells": {"Sn 5s": {"electrons_per_atom": 0.7, "centre_eV": -7.85, "lower_mark_eV": -9.4, "upper_mark_eV": -2.2}, "Sn 5p": {"electrons_per_atom": 0.8, "centre_eV": -6.07, "lower_mark_eV": -8.0, "upper_mark_eV": -2.4}, "Ru 4d": {"electrons_per_atom": 5.9, "centre_eV": -3.45, "lower_mark_eV": -7.4, "upper_mark_eV": -0.7}, "Ir 5d": {"electrons_per_atom": 6.7, "centre_eV": -3.59, "lower_mark_eV": -7.5, "upper_mark_eV": -0.6}, "O 2p": {"electrons_per_atom": 4.9, "centre_eV": -4.77, "lower_mark_eV": -7.7, "upper_mark_eV": -2.0}}, "shares_within_0.3_eV_of_the_valence_band_top_percent": {"Ir 5d": 42, "O 2p": 40, "Ru 4d": 15, "Sn 5p": 1, "Sn 5s": 1, "the rest": 2}, "shares_within_0.3_eV_of_the_conduction_band_bottom_percent": {"Ir 5d": 35, "O 2p": 33, "Ru 4d": 27, "Sn 5p": 1, "the rest": 2}, "shares_of_the_highest_filled_state_percent": {"O 2p": 44, "Ir 5d": 40, "Ru 4d": 12, "Sn 5s": 1, "Sn 5p": 1, "the rest": 2}, "shares_of_the_lowest_empty_state_percent": {"Ru 4d": 70, "O 2p": 20, "Ir 5d": 4, "Sn 5p": 3, "Sn 5s": 1, "the rest": 2}, "other_spins_edge_below_the_valence_band_top_eV": 0.26, "other_spins_edge_above_the_conduction_band_bottom_eV": 0.06, "top_and_bottom_have_opposite_spins": true}, "structure": {"cell": {"a": 4.582, "c": 9.546}, "sites": [["Sn", "2a", 0, 0, 0], ["Ru", "2a", 0, 0, 0.3319], ["Ir", "2a", 0, 0, 0.6683], ["O", "4c", 0.1855, 0.1855, 0.4994], ["O", "4c", 0.1971, 0.1971, 0.1702], ["O", "4c", 0.1971, 0.1971, 0.8305]], "relaxed_in": "r²SCAN", "starting_structure": "a calculated one from the Alexandria database"}, "ground_state": {"method": "r²SCAN", "program": "our DFT code", "energy_above_hull_meV_per_atom": 66, "magnetic_order": "ferrimagnetic", "kind_of_order_is_decided_in_this_method": false}, "notes_on_the_results": {"notes": ["The remaining notes are on the crystal's structure and ground state.", "The magnetic order is undecided, since the lowest states are too close to rank with confidence.", "Without a U, the gap in r²SCAN of a compound with moments on an open d shell can be several times too narrow."]}, "run_times": {"this_property": ["Our DFT code, r²SCAN single point with density of states (18 atoms, 147 k-points, 864-point k-mesh for the density of states, spin-polarised): 47 s on 16 vCPUs (AMD EPYC)."]}}